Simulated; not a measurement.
{"property": "XPS core-level shifts at a defect", "host": "silicon", "formula": "Si", "space_group": "Fd-3m", "defect": "Pd on a site of Si next to an interstitial H", "symbol": "Pd_Si–H_i(-1)", "charge": -1, "series": ["Core-level shifts of the host's atoms around a guest on a site of Si next to an interstitial H in silicon"], "method": "Every value is calculated by DFT, and not measured, in the plane-wave PAW program VASP 6.6.1. The cell has 216 sites, on a lattice from r²SCAN in our DFT code, with one mean-value k-point, a cutoff of 320 eV and the PAW files H, Pd and Si_GW. The start is the lowest state of this charge in an earlier search of many sites, shapes and spins, in r²SCAN and HSE06. Its relaxation is in the meta-GGA r²SCAN, as a closed shell. That state's bonds, charges and core levels are used to choose at most three atoms, within 5.5 Å of the defect. On that structure, r²SCAN, the screened hybrid HSE06 and the GGA PBEsol give each one's binding energy as the difference of two total energies (ΔSCF), without and with a whole core hole. Its electron leaves the cell, the valence electrons relax, and the atoms and the other core electrons are held. The hole has no spin, and there is no spin–orbit coupling. Such an energy holds a constant of the PAW file, so only its shift is given, from a reference in the same supercell. Our own code aligns each cell with the perfect one by its far atoms' core levels, and takes out the potential of a charged defect's images, as Kumagai and Oba's point charges (Phys. Rev. B 89, 195205) in the crystal's calculated static permittivity. The warm-ups start from neutral atoms' density, which in a charged cell draws a harmless warning from VASP's mixer (BRMIX).", "definitions": "A positive shift is to a higher binding energy. It's that between two peaks of one sample, with one Fermi level, in the limit of few defects. A defect that moves the Fermi level also moves all the peaks together, which isn't counted. A charged defect's own potential is counted, with no screening by free carriers or by a nearby defect of the other sign. The initial-state part is from the Kohn–Sham core level in the ground state, and the screening part is the rest, which is negative where the electrons screen the hole better than at the reference. The final state is the one that an SCF with a closed shell reached, and there are no satellites, widths or intensities. Few atoms lie beside a dilute defect, so a shift doesn't show that its peak could be seen. A small v is a vacancy.", "lab_check": "This method missed its lab check, whose mark was a mean miss of 25%. On 36 shifts of a host's atom with one or two known bonds changed, r²SCAN's mean miss was 0.63 eV, or 56% of the measured shifts' mean size (59% in HSE06 and 52% in PBEsol). Of the 34 that were measured at 0.3 eV or more, it gave 33 the right sign and 1 almost no shift, but it gave the smaller shift of Si–H in silicon the wrong sign. All are lines of O, C, Si, Ge or As, so no metal's line was checked, and none was measured at a lone defect in a bulk crystal. They are of the same bond at a surface, at an interface or in a film, where its strain, screening and charge differ. Our shift was too large in 13 of the 14 where our defect was charged (mostly O–H), and too small in 15 of the 22 where it was neutral. On 6 shifts between two forms of a guest, mostly in heavily doped or implanted samples, r²SCAN's mean miss was 2.55 eV (89%), with every sign right. Most of that miss is from two shifts in SiO₂ between forms of opposite charge, which it made about 2.5 times too large.", "known_error": "In our tests in r²SCAN, a cell about twice as large moved 35 shifts at 16 charged defects by a mean 0.02 eV (1.5% of their mean size) and at most 0.08, and 12 shifts at 6 neutral ones by a mean 0.04 eV (6%) and at most 0.15, at a deep defect in silicon. A cutoff of 600 eV with harder PAW files for the light elements moved 20 shifts by a mean 0.01 eV (0.7%). Like atoms' core levels in the perfect cells differ by up to 0.04 eV, and mostly by under 0.01, so a shift of under 0.1 eV means little. Searching 61 defects again, with three times the random moves, found a lower state at 7 of their 183 stable charges (4%).", "notes": ["In the search for starts, another spin was too close to this closed shell to tell which is lower.", "H has no core level.", "Of the reference Pd_Si(0): In the search for starts, another spin was too close to this closed shell to tell which is lower.", "With one k-point, atoms that should be alike beside a deep defect in silicon can differ in their places and shifts, and the most shifted of them is the one given. ", "In our tests on a few gas molecules, the frozen core of this PAW file for Si made Si 2p shifts about 10% larger than all-electron ΔSCF's in PySCF with bonds to F or Cl, and about 20% with bonds to O."], "lines": [{"line": "Pd 3d", "atom": "Pd1", "which": "the defect's own Pd", "neighbours_in_r²SCAN": "1 H at 1.62 Å and 4 Si at 2.34 to 2.37 Å", "against": "the line of Pd_Si(0) in the same crystal", "no_value": {"r²SCAN": "Its reference gave no value. With the core hole, the far atoms feel about half of the usual charge or less, by a rough test of ours. So unless a filled defect level is only polarised, the valence band may have given the defect much of an electron, leaving a hole spread over the cell, whose energy this cell can't give."}}, {"line": "Si 2p", "atom": "Si3", "which": "the Si whose bonds the defect changes most, or one of several such, which is on or near a site of its own, 2.1 Å from the nearest part of the defect", "neighbours_in_r²SCAN": "3 Si at 2.32 to 2.35 Å and 1 Pd at 2.37 Å", "against": "the line of Si in the perfect crystal", "shift_eV": {"r²SCAN": -0.77, "HSE06": -0.78, "PBEsol": -0.7}, "agreement_between_methods": "The three methods agree on the sign. They span 0.08 eV, or 11% of their mean size.", "parts_in_r²SCAN_eV": {"initial_state": -0.66, "screening": -0.11}, "alignment_and_images_included_in_r²SCAN_eV": -0.21, "reference_sites_in_r²SCAN": [{"neighbours": "4 Si at 2.36 Å"}]}], "structure_in_r²SCAN": {"shape": "One Pd lies on a 4-fold site of Si, with 1 H at 1.62 Å and 4 Si at 2.34 to 2.37 Å. One H lies between the sites, with 1 Pd at 1.62 Å and 2 Si at 2.13 to 2.18 Å. Those two atoms are 1.62 Å apart.", "largest_force_eV_per_Å": 0.02, "triplet_above_the_closed_shell_at_this_structure_and_k_point_eV": 0.39, "nearest_and_most_shifted_atoms": {"columns": "atom, x, y and z (Å from the defect's middle), and initial-state shift (eV; Pd 3d and Si 2p) from its own site in the perfect crystal, or for one of the defect's own atoms from its reference", "rows": ["Pd1 -0.269 0.306 -0.701 -0.22", "H2 0.270 -0.306 0.701 –", "Si3 -1.632 -1.229 0.482 -0.66", "Si4 1.338 1.576 0.445 -0.46", "Si5 -1.498 1.467 -2.321 -0.60", "Si6 1.079 -0.951 -2.181 +0.07", "Si7 -0.268 -2.536 1.867 -0.42", "Si8 2.600 0.259 1.891 -0.41", "Si9 1.155 -1.138 3.168 -0.23", "Si10 -0.153 2.883 1.782 -0.19", "Si11 2.449 -2.402 -0.870 -0.19", "Si12 -2.933 0.175 1.842 -0.34", "Si13 -1.545 1.556 3.161 -0.23", "Si14 1.137 -3.832 0.487 -0.25", "Si15 -2.857 2.861 -0.924 -0.20", "Si16 3.892 -1.125 0.493 -0.26", "Si17 -0.214 2.931 -3.624 -0.41", "Si18 2.595 2.990 -0.889 -0.45", "Si19 -2.978 -2.541 -0.873 -0.46", "Si20 -2.952 0.228 -3.647 -0.43"]}, "references": {"Pd_Si(0)": "One Pd lies on a 4-fold site of Si, with 4 Si at 2.33 to 2.37 Å."}, "primitive_cell_Å": ["0.0000 2.7221 -2.7221", "-2.7221 -2.7221 0.0000", "0.0000 2.7221 2.7221"], "supercell_matrix": [[-3, -6, -3], [-3, 0, 3], [-3, 0, -3]], "nearest_image_Å": 16.3}, "run_times": ["r²SCAN relaxation in VASP, with core levels and a triplet's single point, 2 runs (216 to 217 atoms): 966 to 976 s each on 16 vCPUs (AMD EPYC).", "r²SCAN relaxation of the perfect cell in VASP, with core levels and Bader charges (216 atoms): 466 s on 16 vCPUs (AMD EPYC).", "r²SCAN single point in VASP, and its Bader charges in critic2 (216 atoms): 447 s on 16 vCPUs (Intel Xeon).", "r²SCAN single points without a core hole and with each, in VASP, from a semilocal warm-up, 3 runs (216 to 217 atoms): 488 to 732 s each on 16 vCPUs (AMD EPYC, Intel Xeon).", "HSE06 single point without a core hole, in VASP, from a semilocal warm-up, 2 runs (216 to 217 atoms): 1,251 to 1,556 s each on 16 vCPUs (AMD EPYC).", "HSE06 single point with a core hole, in VASP, from a semilocal warm-up, 2 runs (216 to 217 atoms): 870 to 1,065 s each on 16 vCPUs (AMD EPYC).", "PBEsol single points without a core hole and with each, in VASP, from a semilocal warm-up, 2 runs (216 to 217 atoms): 297 to 576 s each on 16 vCPUs (AMD EPYC).", "PBEsol single point without a core hole, in VASP, from a semilocal warm-up (216 atoms): 156 s on 16 vCPUs (AMD EPYC)."]}